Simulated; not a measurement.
{"material": "amorphous Ta₀.₇Si₀.₃O₂.₃₅ on 4H-SiC", "family": "amorphous insulators on GaN and silicon carbide", "design": {"channel": "4H-SiC", "host": "Ta", "guest": "Si", "share": 0.3, "nitrogen": 0}, "what": "one periodic stack of amorphous Ta₀.₇Si₀.₃O₂.₃₅ and 4H-SiC(0001), with two interfaces", "formula": "Ta20C120H24O80Si129", "method": "Quenched from the melt with the learned potential PET-MAD, and partly relaxed in r²SCAN with the channel's inner planes held. The barriers use this stack's line-up, HSE06 edges for the channel, and dielectric-dependent PBE0 edges for the vibrating glass. The channel is two mirrored halves, whose backs are capped with hydrogen and face each other across a gap.", "check_against_measurements": {"summary": "Barriers for holes were compared with 18 photoemission values from three groups, mostly of simple oxides on GaN. A change of insulator within one group's values was 0.63 eV off, against 1.03 eV for predicting no change, but among the metal oxides alone it was hardly better than predicting no change. Barriers for electrons failed the same check (1.6 eV off, no better than no change), and oxynitrides, the interface's own dipole and the other properties are unchecked.", "properties": {"barrier for holes": {"bar": "missed, with an error in a change of 0.63 eV, where 0.5 was allowed and predicting no change gives 1.03", "least_change_taken_as_resolved": "0.65 eV"}}, "failed": {"barrier for electrons": "an error in a change of 1.63 eV, against a bar of 0.50 and 1.60 for predicting no change"}}, "known_limit": "Against 12 measured cases on GaN and SiC, ten of this method's conduction edges were within about 0.8 eV, as often high as low. MgO's was about 3 eV too low, and that of an oxide of Al and Ti 1.5 eV too high. So a change in the barrier for electrons between insulators was no better than predicting none.", "caveats": ["By our own rule, a cell is partly crystallised if its cations' strongest Bragg peak is over half a perfect crystal's. Glassy ones have 0.15 to 0.4 of it, and some lie between.", "The hybrid's gaps of these glasses can miss those of real films by about 2 eV either way. Silica's is 9.9 eV against a measured 8.9 (Afanas'ev and Stesmans, 2000), and MgO's barriers on GaN are 2.3 eV for holes and 0.1 for electrons, against a measured 1.2 and 2.8 (Supardan and colleagues, 2019)."], "quench_ps": 13.8, "partly_crystallised": false, "strongest_bragg_peak_of_the_cations": 0.264, "barriers_ev": {"electrons": 0.455, "holes": 2.594}, "r2scan_gap_at_one_k_point_ev": 2.281, "largest_force_left_ev_angstrom": 0.083, "structure_from_learned_potential": {"lattice_angstrom": [[9.228, 5.328, 0.0], [-9.228, 5.328, 0.0], [0.0, 0.0, 45.183]], "sites_fractional": [["Si", 0.0002, 0.5053, 0.6058], ["Si", 0.1639, 0.8354, 0.6047], ["Si", 0.9925, 0.005, 0.6085], ["Si", 0.1652, 0.341, 0.6073], ["Si", 0.3315, 0.6707, 0.605], ["Si", 0.3321, 0.171, 0.6064], ["Si", 0.5003, 0.5088, 0.6067], ["Si", 0.6656, 0.8381, 0.6065], ["Si", 0.4953, 0.004, 0.6062], ["Si", 0.671, 0.3392, 0.6081], ["Si", 0.8293, 0.6728, 0.6072], ["Si", 0.8293, 0.1681, 0.6056], ["C", 0.165, 0.6699, 0.5913], ["C", 0.3303, 0.004, 0.5916], ["C", 0.1645, 0.1719, 0.5944], ["C", 0.3324, 0.5032, 0.5922], ["C", 0.4987, 0.8379, 0.5931], ["C", 0.5017, 0.3389, 0.5945], ["C", 0.6651, 0.6721, 0.592], ["C", 0.8294, 0.0028, 0.5917], ["C", 0.6636, 0.1706, 0.5929], ["C", 0.8336, 0.5061, 0.5935], ["C", 0.9973, 0.8383, 0.5935], ["C", 0.9973, 0.3362, 0.5927], ["Si", 0.1662, 0.667, 0.5501], ["Si", 0.3328, 0.0008, 0.5504], ["Si", 0.1659, 0.1675, 0.5516], ["Si", 0.3332, 0.5002, 0.5507], ["Si", 0.5001, 0.8342, 0.5509], ["Si", 0.5006, 0.3343, 0.5515], ["Si", 0.6665, 0.6678, 0.5507], ["Si", 0.8327, 0.0001, 0.5506], ["Si", 0.666, 0.1674, 0.551], ["Si", 0.8333, 0.501, 0.5512], ["Si", 0.9991, 0.8343, 0.5513], ["Si", 0.9996, 0.3336, 0.5508], ["C", 0.1667, 0.5, 0.537], ["C", 0.3333, 0.8333, 0.537], ["C", 0.1667, 1.0, 0.537], ["C", 0.3333, 0.3333, 0.537], ["C", 0.5, 0.6667, 0.537], ["C", 0.5, 0.1667, 0.537], ["C", 0.6667, 0.5, 0.537], ["C", 0.8333, 0.8333, 0.537], ["C", 0.6667, 1.0, 0.537], ["C", 0.8333, 0.3333, 0.537], ["C", 0.0, 0.6667, 0.537], ["C", 0.0, 0.1667, 0.537], ["Si", 0.1667, 0.5, 0.4951], ["Si", 0.3333, 0.8333, 0.4951], ["Si", 0.1667, 1.0, 0.4951], ["Si", 0.3333, 0.3333, 0.4951], ["Si", 0.5, 0.6667, 0.4951], ["Si", 0.5, 0.1667, 0.4951], ["Si", 0.6667, 0.5, 0.4951], ["Si", 0.8333, 0.8333, 0.4951], ["Si", 0.6667, 1.0, 0.4951], ["Si", 0.8333, 0.3333, 0.4951], ["Si", 0.0, 0.6667, 0.4951], ["Si", 0.0, 0.1667, 0.4951], ["C", 0.1667, 0.6667, 0.4811], ["C", 0.3333, 0.0, 0.4811], ["C", 0.1667, 0.1667, 0.4811], ["C", 0.3333, 0.5, 0.4811], ["C", 0.5, 0.8333, 0.4811], ["C", 0.5, 0.3333, 0.4811], ["C", 0.6667, 0.6667, 0.4811], ["C", 0.8333, 0.0, 0.4811], ["C", 0.6667, 0.1667, 0.4811], ["C", 0.8333, 0.5, 0.4811], ["C", 0.0, 0.8333, 0.4811], ["C", 0.0, 0.3333, 0.4811], ["Si", 0.1667, 0.6667, 0.4393], ["Si", 0.3333, 0.0, 0.4393], ["Si", 0.1667, 0.1667, 0.4393], ["Si", 0.3333, 0.5, 0.4393], ["Si", 0.5, 0.8333, 0.4393], ["Si", 0.5, 0.3333, 0.4393], ["Si", 0.6667, 0.6667, 0.4393], ["Si", 0.8333, 0.0, 0.4393], ["Si", 0.6667, 0.1667, 0.4393], ["Si", 0.8333, 0.5, 0.4393], ["Si", 0.0, 0.8333, 0.4393], ["Si", 0.0, 0.3333, 0.4393], ["C", 1.0, 0.5, 0.4255], ["C", 0.1667, 0.8333, 0.4255], ["C", 0.0, 0.0, 0.4255], ["C", 0.1667, 0.3333, 0.4255], ["C", 0.3333, 0.6667, 0.4255], ["C", 0.3333, 0.1667, 0.4255], ["C", 0.5, 0.5, 0.4255], ["C", 0.6667, 0.8333, 0.4255], ["C", 0.5, 1.0, 0.4255], ["C", 0.6667, 0.3333, 0.4255], ["C", 0.8333, 0.6667, 0.4255], ["C", 0.8333, 0.1667, 0.4255], ["Si", 1.0, 0.5, 0.3836], ["Si", 0.1667, 0.8333, 0.3836], ["Si", 0.0, 0.0, 0.3836], ["Si", 0.1667, 0.3333, 0.3836], ["Si", 0.3333, 0.6667, 0.3836], ["Si", 0.3333, 0.1667, 0.3836], ["Si", 0.5, 0.5, 0.3836], ["Si", 0.6667, 0.8333, 0.3836], ["Si", 0.5, 1.0, 0.3836], ["Si", 0.6667, 0.3333, 0.3836], ["Si", 0.8333, 0.6667, 0.3836], ["Si", 0.8333, 0.1667, 0.3836], ["C", 0.1667, 0.6667, 0.3697], ["C", 0.3333, 0.0, 0.3697], ["C", 0.1667, 0.1667, 0.3697], ["C", 0.3333, 0.5, 0.3697], ["C", 0.5, 0.8333, 0.3697], ["C", 0.5, 0.3333, 0.3697], ["C", 0.6667, 0.6667, 0.3697], ["C", 0.8333, 0.0, 0.3697], ["C", 0.6667, 0.1667, 0.3697], ["C", 0.8333, 0.5, 0.3697], ["C", 0.0, 0.8333, 0.3697], ["C", 0.0, 0.3333, 0.3697], ["H", 0.1667, 0.6667, 0.346], ["H", 0.3333, 0.0, 0.346], ["H", 0.1667, 0.1667, 0.346], ["H", 0.3333, 0.5, 0.346], ["H", 0.5, 0.8333, 0.346], ["H", 0.5, 0.3333, 0.346], ["H", 0.6667, 0.6667, 0.346], ["H", 0.8333, 0.0, 0.346], ["H", 0.6667, 0.1667, 0.346], ["H", 0.8333, 0.5, 0.346], ["H", 0.0, 0.8333, 0.346], ["H", 0.0, 0.3333, 0.346], ["Si", 0.0041, 0.4992, 0.0005], ["Si", 0.1699, 0.8284, 0.9982], ["Si", 0.0054, 0.0023, 0.9987], ["Si", 0.1693, 0.3304, 0.9999], ["Si", 0.3385, 0.6717, 0.0028], ["Si", 0.3321, 0.1647, 0.9986], ["Si", 0.4955, 0.5001, 0.9988], ["Si", 0.6687, 0.8335, 0.9998], ["Si", 0.5045, 0.0022, 0.0012], ["Si", 0.6687, 0.332, 0.9998], ["Si", 0.8322, 0.6713, 0.9975], ["Si", 0.8359, 0.1667, 0.0022], ["C", 0.1675, 0.6655, 0.0151], ["C", 0.3341, 0.9983, 0.0128], ["C", 0.1684, 0.1656, 0.0145], ["C", 0.3325, 0.4998, 0.0142], ["C", 0.5057, 0.8371, 0.015], ["C", 0.5008, 0.3339, 0.0122], ["C", 0.6648, 0.6648, 0.0134], ["C", 0.8371, 0.9991, 0.0136], ["C", 0.6693, 0.1685, 0.0158], ["C", 0.8355, 0.5028, 0.0118], ["C", 0.0029, 0.8335, 0.0119], ["C", 0.0034, 0.3333, 0.0141], ["Si", 0.1664, 0.6666, 0.0561], ["Si", 0.3329, 0.9996, 0.0551], ["Si", 0.1667, 0.1661, 0.0557], ["Si", 0.3331, 0.4995, 0.0558], ["Si", 0.5015, 0.8343, 0.0562], ["Si", 0.5, 0.3334, 0.0549], ["Si", 0.6662, 0.666, 0.0552], ["Si", 0.8342, 0.9995, 0.0556], ["Si", 0.6668, 0.167, 0.0565], ["Si", 0.8336, 0.5009, 0.0549], ["Si", 0.0006, 0.8335, 0.0547], ["Si", 0.001, 0.3336, 0.0559], ["C", 0.1667, 0.5, 0.0695], ["C", 0.3333, 0.8333, 0.0695], ["C", 0.1667, 1.0, 0.0695], ["C", 0.3333, 0.3333, 0.0695], ["C", 0.5, 0.6667, 0.0695], ["C", 0.5, 0.1667, 0.0695], ["C", 0.6667, 0.5, 0.0695], ["C", 0.8333, 0.8333, 0.0695], ["C", 0.6667, 1.0, 0.0695], ["C", 0.8333, 0.3333, 0.0695], ["C", 0.0, 0.6667, 0.0695], ["C", 0.0, 0.1667, 0.0695], ["Si", 0.1667, 0.5, 0.1115], ["Si", 0.3333, 0.8333, 0.1115], ["Si", 0.1667, 1.0, 0.1115], ["Si", 0.3333, 0.3333, 0.1115], ["Si", 0.5, 0.6667, 0.1115], ["Si", 0.5, 0.1667, 0.1115], ["Si", 0.6667, 0.5, 0.1115], ["Si", 0.8333, 0.8333, 0.1115], ["Si", 0.6667, 1.0, 0.1115], ["Si", 0.8333, 0.3333, 0.1115], ["Si", 0.0, 0.6667, 0.1115], ["Si", 0.0, 0.1667, 0.1115], ["C", 0.1667, 0.6667, 0.1254], ["C", 0.3333, 0.0, 0.1254], ["C", 0.1667, 0.1667, 0.1254], ["C", 0.3333, 0.5, 0.1254], ["C", 0.5, 0.8333, 0.1254], ["C", 0.5, 0.3333, 0.1254], ["C", 0.6667, 0.6667, 0.1254], ["C", 0.8333, 0.0, 0.1254], ["C", 0.6667, 0.1667, 0.1254], ["C", 0.8333, 0.5, 0.1254], ["C", 0.0, 0.8333, 0.1254], ["C", 0.0, 0.3333, 0.1254], ["Si", 0.1667, 0.6667, 0.1672], ["Si", 0.3333, 0.0, 0.1672], ["Si", 0.1667, 0.1667, 0.1672], ["Si", 0.3333, 0.5, 0.1672], ["Si", 0.5, 0.8333, 0.1672], ["Si", 0.5, 0.3333, 0.1672], ["Si", 0.6667, 0.6667, 0.1672], ["Si", 0.8333, 0.0, 0.1672], ["Si", 0.6667, 0.1667, 0.1672], ["Si", 0.8333, 0.5, 0.1672], ["Si", 0.0, 0.8333, 0.1672], ["Si", 0.0, 0.3333, 0.1672], ["C", 1.0, 0.5, 0.181], ["C", 0.1667, 0.8333, 0.181], ["C", 0.0, 0.0, 0.181], ["C", 0.1667, 0.3333, 0.181], ["C", 0.3333, 0.6667, 0.181], ["C", 0.3333, 0.1667, 0.181], ["C", 0.5, 0.5, 0.181], ["C", 0.6667, 0.8333, 0.181], ["C", 0.5, 1.0, 0.181], ["C", 0.6667, 0.3333, 0.181], ["C", 0.8333, 0.6667, 0.181], ["C", 0.8333, 0.1667, 0.181], ["Si", 1.0, 0.5, 0.2229], ["Si", 0.1667, 0.8333, 0.2229], ["Si", 0.0, 0.0, 0.2229], ["Si", 0.1667, 0.3333, 0.2229], ["Si", 0.3333, 0.6667, 0.2229], ["Si", 0.3333, 0.1667, 0.2229], ["Si", 0.5, 0.5, 0.2229], ["Si", 0.6667, 0.8333, 0.2229], ["Si", 0.5, 1.0, 0.2229], ["Si", 0.6667, 0.3333, 0.2229], ["Si", 0.8333, 0.6667, 0.2229], ["Si", 0.8333, 0.1667, 0.2229], ["C", 0.1667, 0.6667, 0.2369], ["C", 0.3333, 0.0, 0.2369], ["C", 0.1667, 0.1667, 0.2369], ["C", 0.3333, 0.5, 0.2369], ["C", 0.5, 0.8333, 0.2369], ["C", 0.5, 0.3333, 0.2369], ["C", 0.6667, 0.6667, 0.2369], ["C", 0.8333, 0.0, 0.2369], ["C", 0.6667, 0.1667, 0.2369], ["C", 0.8333, 0.5, 0.2369], ["C", 0.0, 0.8333, 0.2369], ["C", 0.0, 0.3333, 0.2369], ["H", 0.1667, 0.6667, 0.2605], ["H", 0.3333, 0.0, 0.2605], ["H", 0.1667, 0.1667, 0.2605], ["H", 0.3333, 0.5, 0.2605], ["H", 0.5, 0.8333, 0.2605], ["H", 0.5, 0.3333, 0.2605], ["H", 0.6667, 0.6667, 0.2605], ["H", 0.8333, 0.0, 0.2605], ["H", 0.6667, 0.1667, 0.2605], ["H", 0.8333, 0.5, 0.2605], ["H", 0.0, 0.8333, 0.2605], ["H", 0.0, 0.3333, 0.2605], ["O", 0.1328, 0.7011, 0.9073], ["O", 0.4109, 0.1986, 0.8376], ["Ta", 0.7785, 0.4025, 0.6834], ["O", 0.5534, 0.6375, 0.9149], ["O", 0.6346, 0.8086, 0.7601], ["O", 0.266, 0.6257, 0.7479], ["O", 0.3139, 0.16, 0.9631], ["O", 0.1903, 0.5556, 0.6905], ["O", 0.9234, 0.574, 0.7076], ["O", 0.9503, 0.0682, 0.852], ["O", 0.6945, 0.1465, 0.9185], ["Ta", 0.5749, 0.9222, 0.7893], ["O", 0.0949, 0.0899, 0.7434], ["O", 0.818, 0.6694, 0.9041], ["Ta", 0.1646, 0.1652, 0.9364], ["O", 0.5468, 0.3501, 0.7894], ["O", 0.4655, 0.8845, 0.7481], ["O", 0.9622, 0.1916, 0.7857], ["O", 0.809, 0.6727, 0.6429], ["Ta", 0.2372, 0.8977, 0.8936], ["O", 0.0183, 0.0168, 0.962], ["O", 0.1668, 0.3734, 0.6433], ["Si", 0.6131, 0.507, 0.7744], ["O", 0.1667, 0.5289, 0.8517], ["O", 0.4886, 0.52, 0.7546], ["O", 0.3339, 0.1601, 0.6432], ["Ta", 0.8063, 0.0205, 0.6706], ["O", 0.0418, 0.1894, 0.9103], ["O", 0.7078, 0.1106, 0.765], ["Ta", 0.7404, 0.7629, 0.9307], ["O", 0.9245, 0.3569, 0.6942], ["Si", 0.6625, 0.7262, 0.8265], ["Ta", 0.3058, 0.4983, 0.8345], ["Si", 0.85, 0.2527, 0.7789], ["O", 0.5241, 0.0494, 0.8073], ["O", 0.1756, 0.8008, 0.9625], ["O", 0.3484, 0.6932, 0.9672], ["Ta", 0.4319, 0.2908, 0.8737], ["O", 0.8042, 0.9265, 0.9078], ["Ta", 0.3102, 0.9952, 0.6637], ["O", 0.2548, 0.9208, 0.7875], ["Ta", 0.8768, 0.1076, 0.882], ["O", 0.6684, 0.6302, 0.7997], ["O", 0.5307, 0.0227, 0.9652], ["Ta", 0.0038, 0.9694, 0.7112], ["O", 0.6717, 0.0444, 0.8686], ["O", 0.0251, 0.501, 0.9636], ["O", 0.4731, 0.0028, 0.6421], ["Si", 0.408, 0.5041, 0.9299], ["O", 0.0212, 0.5131, 0.6424], ["O", 0.3907, 0.7501, 0.799], ["O", 0.1729, 0.3145, 0.9639], ["O", 0.6868, 0.8831, 0.8162], ["Ta", 0.5513, 0.0677, 0.7263], ["Si", 0.9056, 0.6438, 0.7386], ["O", 0.6742, 0.0225, 0.6984], ["O", 0.7741, 0.7344, 0.8511], ["Ta", 0.9624, 0.4547, 0.8411], ["O", 0.3973, 0.9864, 0.6993], ["O", 0.5164, 0.1838, 0.8883], ["O", 0.8158, 0.1559, 0.6417], ["O", 0.4728, 0.501, 0.9629], ["O", 0.6039, 0.465, 0.8698], ["O", 0.7551, 0.5392, 0.755], ["Ta", 0.0668, 0.4823, 0.7252], ["O", 0.4253, 0.924, 0.9012], ["O", 0.9143, 0.3745, 0.7538], ["O", 0.6687, 0.8401, 0.6434], ["Ta", 0.6579, 0.6585, 0.6709], ["O", 0.824, 0.1696, 0.9662], ["O", 0.5127, 0.5341, 0.6427], ["O", 0.2521, 0.1782, 0.7894], ["O", 0.8437, 0.3278, 0.8098], ["Si", 0.1708, 0.5204, 0.656], ["O", 0.2135, 0.0583, 0.9056], ["O", 0.6739, 0.3081, 0.9636], ["O", 0.1741, 0.8369, 0.6414], ["Si", 0.6791, 0.1633, 0.9532], ["O", 0.6742, 0.8315, 0.9638], ["Si", 0.7702, 0.6077, 0.8716], ["O", 0.9666, 0.0109, 0.6432], ["O", 0.1513, 0.9764, 0.6893], ["O", 0.4987, 0.6414, 0.8404], ["O", 0.8212, 0.6893, 0.9619], ["O", 0.698, 0.3477, 0.6443], ["Ta", 0.214, 0.7342, 0.7821], ["O", 0.8102, 0.8454, 0.6896], ["O", 0.966, 0.1153, 0.6962], ["O", 0.3121, 0.6584, 0.6409], ["Ta", 0.1436, 0.2489, 0.7699], ["O", 0.4659, 0.1349, 0.754], ["O", 0.6788, 0.519, 0.6903], ["Ta", 0.4103, 0.144, 0.7953], ["O", 0.6443, 0.2605, 0.7068], ["O", 0.3619, 0.3455, 0.9141], ["Si", 0.5757, 0.0699, 0.8921], ["O", 0.1444, 0.3593, 0.7365], ["O", 0.2441, 0.4246, 0.7967], ["Ta", 0.1852, 0.6367, 0.9419], ["O", 0.5215, 0.6745, 0.7006], ["O", 0.9169, 0.3093, 0.8681], ["O", 0.2968, 0.3513, 0.8566], ["O", 0.2142, 0.8859, 0.8557], ["O", 0.2747, 0.5362, 0.9232], ["O", 0.0577, 0.6564, 0.7509], ["Ta", 0.4713, 0.68, 0.7397], ["O", 0.8747, 0.552, 0.8572], ["O", 0.9287, 0.8025, 0.7364], ["O", 0.0795, 0.6116, 0.8087]]}, "structure_after_r2scan": {"lattice_angstrom": [[9.228, 5.328, 0.0], [-9.228, 5.328, 0.0], [0.0, 0.0, 45.183]], "sites_fractional": [["Si", 0.9998, 0.5011, 0.606], ["Si", 0.1637, 0.8322, 0.6048], ["Si", 0.9928, 0.0007, 0.6079], ["Si", 0.1649, 0.3366, 0.6071], ["Si", 0.3309, 0.6667, 0.6055], ["Si", 0.3318, 0.1667, 0.6069], ["Si", 0.4997, 0.5041, 0.6066], ["Si", 0.6652, 0.8333, 0.6067], ["Si", 0.4954, 0.0005, 0.6063], ["Si", 0.67, 0.3342, 0.6075], ["Si", 0.8294, 0.6681, 0.6068], ["Si", 0.8286, 0.1635, 0.6057], ["C", 0.1648, 0.6669, 0.5916], ["C", 0.3302, 0.0007, 0.5918], ["C", 0.1648, 0.1683, 0.5945], ["C", 0.3325, 0.5003, 0.5923], ["C", 0.4984, 0.8341, 0.5935], ["C", 0.5008, 0.3347, 0.5945], ["C", 0.6649, 0.668, 0.592], ["C", 0.8292, 0.999, 0.5918], ["C", 0.6635, 0.1665, 0.5928], ["C", 0.8335, 0.5021, 0.5934], ["C", 0.9974, 0.8346, 0.5935], ["C", 0.9966, 0.3322, 0.5928], ["Si", 0.1661, 0.6665, 0.5503], ["Si", 0.3328, 0.0002, 0.5505], ["Si", 0.1662, 0.1669, 0.5516], ["Si", 0.3333, 0.4998, 0.5508], ["Si", 0.5, 0.8335, 0.551], ["Si", 0.5003, 0.3335, 0.5515], ["Si", 0.6664, 0.6672, 0.5507], ["Si", 0.8324, 0.9994, 0.5506], ["Si", 0.6659, 0.1665, 0.5509], ["Si", 0.8335, 0.5004, 0.5511], ["Si", 0.9992, 0.8336, 0.5512], ["Si", 0.9993, 0.3328, 0.5509], ["C", 0.1667, 0.5, 0.537], ["C", 0.3333, 0.8333, 0.537], ["C", 0.1667, 1.0, 0.537], ["C", 0.3333, 0.3333, 0.537], ["C", 0.5, 0.6667, 0.537], ["C", 0.5, 0.1667, 0.537], ["C", 0.6667, 0.5, 0.537], ["C", 0.8333, 0.8333, 0.537], ["C", 0.6667, 1.0, 0.537], ["C", 0.8333, 0.3333, 0.537], ["C", 0.0, 0.6667, 0.537], ["C", 0.0, 0.1667, 0.537], ["Si", 0.1667, 0.5, 0.4951], ["Si", 0.3333, 0.8333, 0.4951], ["Si", 0.1667, 1.0, 0.4951], ["Si", 0.3333, 0.3333, 0.4951], ["Si", 0.5, 0.6667, 0.4951], ["Si", 0.5, 0.1667, 0.4951], ["Si", 0.6667, 0.5, 0.4951], ["Si", 0.8333, 0.8333, 0.4951], ["Si", 0.6667, 1.0, 0.4951], ["Si", 0.8333, 0.3333, 0.4951], ["Si", 0.0, 0.6667, 0.4951], ["Si", 0.0, 0.1667, 0.4951], ["C", 0.1667, 0.6667, 0.4811], ["C", 0.3333, 0.0, 0.4811], ["C", 0.1667, 0.1667, 0.4811], ["C", 0.3333, 0.5, 0.4811], ["C", 0.5, 0.8333, 0.4811], ["C", 0.5, 0.3333, 0.4811], ["C", 0.6667, 0.6667, 0.4811], ["C", 0.8333, 0.0, 0.4811], ["C", 0.6667, 0.1667, 0.4811], ["C", 0.8333, 0.5, 0.4811], ["C", 0.0, 0.8333, 0.4811], ["C", 0.0, 0.3333, 0.4811], ["Si", 0.1667, 0.6667, 0.4393], ["Si", 0.3333, 0.0, 0.4393], ["Si", 0.1667, 0.1667, 0.4393], ["Si", 0.3333, 0.5, 0.4393], ["Si", 0.5, 0.8333, 0.4393], ["Si", 0.5, 0.3333, 0.4393], ["Si", 0.6667, 0.6667, 0.4393], ["Si", 0.8333, 0.0, 0.4393], ["Si", 0.6667, 0.1667, 0.4393], ["Si", 0.8333, 0.5, 0.4393], ["Si", 0.0, 0.8333, 0.4393], ["Si", 0.0, 0.3333, 0.4393], ["C", 1.0, 0.5, 0.4255], ["C", 0.1667, 0.8333, 0.4255], ["C", 0.0, 0.0, 0.4255], ["C", 0.1667, 0.3333, 0.4255], ["C", 0.3333, 0.6667, 0.4255], ["C", 0.3333, 0.1667, 0.4255], ["C", 0.5, 0.5, 0.4255], ["C", 0.6667, 0.8333, 0.4255], ["C", 0.5, 1.0, 0.4255], ["C", 0.6667, 0.3333, 0.4255], ["C", 0.8333, 0.6667, 0.4255], ["C", 0.8333, 0.1667, 0.4255], ["Si", 1.0, 0.5, 0.3836], ["Si", 0.1667, 0.8333, 0.3836], ["Si", 0.0, 0.0, 0.3836], ["Si", 0.1667, 0.3333, 0.3836], ["Si", 0.3333, 0.6667, 0.3836], ["Si", 0.3333, 0.1667, 0.3836], ["Si", 0.5, 0.5, 0.3836], ["Si", 0.6667, 0.8333, 0.3836], ["Si", 0.5, 1.0, 0.3836], ["Si", 0.6667, 0.3333, 0.3836], ["Si", 0.8333, 0.6667, 0.3836], ["Si", 0.8333, 0.1667, 0.3836], ["C", 0.1667, 0.6667, 0.3697], ["C", 0.3333, 0.0, 0.3697], ["C", 0.1667, 0.1667, 0.3697], ["C", 0.3333, 0.5, 0.3697], ["C", 0.5, 0.8333, 0.3697], ["C", 0.5, 0.3333, 0.3697], ["C", 0.6667, 0.6667, 0.3697], ["C", 0.8333, 0.0, 0.3697], ["C", 0.6667, 0.1667, 0.3697], ["C", 0.8333, 0.5, 0.3697], ["C", 0.0, 0.8333, 0.3697], ["C", 0.0, 0.3333, 0.3697], ["H", 0.1667, 0.6667, 0.346], ["H", 0.3333, 0.0, 0.346], ["H", 0.1667, 0.1667, 0.346], ["H", 0.3333, 0.5, 0.346], ["H", 0.5, 0.8333, 0.346], ["H", 0.5, 0.3333, 0.346], ["H", 0.6667, 0.6667, 0.346], ["H", 0.8333, 0.0, 0.346], ["H", 0.6667, 0.1667, 0.346], ["H", 0.8333, 0.5, 0.346], ["H", 0.0, 0.8333, 0.346], ["H", 0.0, 0.3333, 0.346], ["Si", 0.0047, 0.4994, 0.0003], ["Si", 0.17, 0.8286, 0.999], ["Si", 0.0054, 0.001, 0.999], ["Si", 0.1687, 0.3296, 0.0004], ["Si", 0.3382, 0.6714, 0.0026], ["Si", 0.3328, 0.1629, 0.9988], ["Si", 0.4959, 0.5, 0.9988], ["Si", 0.6688, 0.8314, 0.9993], ["Si", 0.5042, 0.001, 0.0012], ["Si", 0.6687, 0.3314, 0.9997], ["Si", 0.833, 0.6691, 0.9984], ["Si", 0.8347, 0.1655, 0.0016], ["C", 0.1676, 0.6649, 0.0153], ["C", 0.3347, 0.998, 0.0131], ["C", 0.169, 0.1652, 0.0145], ["C", 0.3324, 0.4994, 0.014], ["C", 0.5062, 0.8361, 0.0147], ["C", 0.5008, 0.3334, 0.0119], ["C", 0.6651, 0.6637, 0.0135], ["C", 0.8366, 0.9985, 0.0131], ["C", 0.6691, 0.1677, 0.0156], ["C", 0.8358, 0.5013, 0.0119], ["C", 0.003, 0.8329, 0.0124], ["C", 0.0026, 0.3321, 0.0136], ["Si", 0.1664, 0.6663, 0.0562], ["Si", 0.3331, 0.9995, 0.0553], ["Si", 0.1668, 0.166, 0.0557], ["Si", 0.333, 0.4995, 0.0558], ["Si", 0.5017, 0.8342, 0.056], ["Si", 0.5, 0.3333, 0.0548], ["Si", 0.666, 0.6658, 0.0553], ["Si", 0.8339, 0.9993, 0.0553], ["Si", 0.6668, 0.1668, 0.0563], ["Si", 0.8337, 0.5004, 0.055], ["Si", 0.0007, 0.8334, 0.0549], ["Si", 0.0007, 0.3332, 0.0557], ["C", 0.1667, 0.5, 0.0695], ["C", 0.3333, 0.8333, 0.0695], ["C", 0.1667, 1.0, 0.0695], ["C", 0.3333, 0.3333, 0.0695], ["C", 0.5, 0.6667, 0.0695], ["C", 0.5, 0.1667, 0.0695], ["C", 0.6667, 0.5, 0.0695], ["C", 0.8333, 0.8333, 0.0695], ["C", 0.6667, 1.0, 0.0695], ["C", 0.8333, 0.3333, 0.0695], ["C", 0.0, 0.6667, 0.0695], ["C", 0.0, 0.1667, 0.0695], ["Si", 0.1667, 0.5, 0.1115], ["Si", 0.3333, 0.8333, 0.1115], ["Si", 0.1667, 1.0, 0.1115], ["Si", 0.3333, 0.3333, 0.1115], ["Si", 0.5, 0.6667, 0.1115], ["Si", 0.5, 0.1667, 0.1115], ["Si", 0.6667, 0.5, 0.1115], ["Si", 0.8333, 0.8333, 0.1115], ["Si", 0.6667, 1.0, 0.1115], ["Si", 0.8333, 0.3333, 0.1115], ["Si", 0.0, 0.6667, 0.1115], ["Si", 0.0, 0.1667, 0.1115], ["C", 0.1667, 0.6667, 0.1254], ["C", 0.3333, 0.0, 0.1254], ["C", 0.1667, 0.1667, 0.1254], ["C", 0.3333, 0.5, 0.1254], ["C", 0.5, 0.8333, 0.1254], ["C", 0.5, 0.3333, 0.1254], ["C", 0.6667, 0.6667, 0.1254], ["C", 0.8333, 0.0, 0.1254], ["C", 0.6667, 0.1667, 0.1254], ["C", 0.8333, 0.5, 0.1254], ["C", 0.0, 0.8333, 0.1254], ["C", 0.0, 0.3333, 0.1254], ["Si", 0.1667, 0.6667, 0.1672], ["Si", 0.3333, 0.0, 0.1672], ["Si", 0.1667, 0.1667, 0.1672], ["Si", 0.3333, 0.5, 0.1672], ["Si", 0.5, 0.8333, 0.1672], ["Si", 0.5, 0.3333, 0.1672], ["Si", 0.6667, 0.6667, 0.1672], ["Si", 0.8333, 0.0, 0.1672], ["Si", 0.6667, 0.1667, 0.1672], ["Si", 0.8333, 0.5, 0.1672], ["Si", 0.0, 0.8333, 0.1672], ["Si", 0.0, 0.3333, 0.1672], ["C", 1.0, 0.5, 0.181], ["C", 0.1667, 0.8333, 0.181], ["C", 0.0, 0.0, 0.181], ["C", 0.1667, 0.3333, 0.181], ["C", 0.3333, 0.6667, 0.181], ["C", 0.3333, 0.1667, 0.181], ["C", 0.5, 0.5, 0.181], ["C", 0.6667, 0.8333, 0.181], ["C", 0.5, 1.0, 0.181], ["C", 0.6667, 0.3333, 0.181], ["C", 0.8333, 0.6667, 0.181], ["C", 0.8333, 0.1667, 0.181], ["Si", 1.0, 0.5, 0.2229], ["Si", 0.1667, 0.8333, 0.2229], ["Si", 0.0, 0.0, 0.2229], ["Si", 0.1667, 0.3333, 0.2229], ["Si", 0.3333, 0.6667, 0.2229], ["Si", 0.3333, 0.1667, 0.2229], ["Si", 0.5, 0.5, 0.2229], ["Si", 0.6667, 0.8333, 0.2229], ["Si", 0.5, 1.0, 0.2229], ["Si", 0.6667, 0.3333, 0.2229], ["Si", 0.8333, 0.6667, 0.2229], ["Si", 0.8333, 0.1667, 0.2229], ["C", 0.1667, 0.6667, 0.2369], ["C", 0.3333, 0.0, 0.2369], ["C", 0.1667, 0.1667, 0.2369], ["C", 0.3333, 0.5, 0.2369], ["C", 0.5, 0.8333, 0.2369], ["C", 0.5, 0.3333, 0.2369], ["C", 0.6667, 0.6667, 0.2369], ["C", 0.8333, 0.0, 0.2369], ["C", 0.6667, 0.1667, 0.2369], ["C", 0.8333, 0.5, 0.2369], ["C", 0.0, 0.8333, 0.2369], ["C", 0.0, 0.3333, 0.2369], ["H", 0.1667, 0.6667, 0.2605], ["H", 0.3333, 0.0, 0.2605], ["H", 0.1667, 0.1667, 0.2605], ["H", 0.3333, 0.5, 0.2605], ["H", 0.5, 0.8333, 0.2605], ["H", 0.5, 0.3333, 0.2605], ["H", 0.6667, 0.6667, 0.2605], ["H", 0.8333, 0.0, 0.2605], ["H", 0.6667, 0.1667, 0.2605], ["H", 0.8333, 0.5, 0.2605], ["H", 0.0, 0.8333, 0.2605], ["H", 0.0, 0.3333, 0.2605], ["O", 0.1384, 0.7169, 0.9077], ["O", 0.3883, 0.1694, 0.8362], ["Ta", 0.7706, 0.373, 0.683], ["O", 0.5464, 0.6318, 0.9138], ["O", 0.6297, 0.775, 0.7613], ["O", 0.2606, 0.5941, 0.7488], ["O", 0.3154, 0.1546, 0.9629], ["O", 0.1848, 0.5355, 0.691], ["O", 0.9164, 0.5373, 0.7083], ["O", 0.9559, 0.0317, 0.8515], ["O", 0.6836, 0.1453, 0.9176], ["Ta", 0.5714, 0.8915, 0.7901], ["O", 0.05, 0.0457, 0.7471], ["O", 0.7906, 0.6193, 0.9073], ["Ta", 0.17, 0.1696, 0.9376], ["O", 0.5491, 0.3186, 0.7901], ["O", 0.4638, 0.8526, 0.7482], ["O", 0.9576, 0.1695, 0.7885], ["O", 0.8102, 0.6645, 0.6426], ["Ta", 0.2666, 0.904, 0.8913], ["O", 0.0235, 0.0173, 0.9623], ["O", 0.1664, 0.3653, 0.6432], ["Si", 0.6101, 0.4758, 0.7753], ["O", 0.1553, 0.5037, 0.8525], ["O", 0.4845, 0.4872, 0.7557], ["O", 0.3326, 0.152, 0.6437], ["Ta", 0.8119, 0.0101, 0.6699], ["O", 0.0415, 0.1728, 0.9095], ["O", 0.7039, 0.0774, 0.7659], ["Ta", 0.7338, 0.7399, 0.9314], ["O", 0.918, 0.3274, 0.6934], ["Si", 0.6505, 0.6868, 0.8281], ["Ta", 0.2902, 0.464, 0.8362], ["Si", 0.843, 0.2235, 0.7794], ["O", 0.5179, 0.0185, 0.8079], ["O", 0.1767, 0.8035, 0.9634], ["O", 0.3479, 0.6948, 0.9671], ["Ta", 0.3965, 0.2392, 0.8745], ["O", 0.8189, 0.902, 0.9078], ["Ta", 0.3108, 0.9869, 0.6642], ["O", 0.2505, 0.8903, 0.787], ["Ta", 0.883, 0.0762, 0.8809], ["O", 0.6643, 0.5973, 0.8008], ["O", 0.5287, 0.0218, 0.9651], ["Ta", 0.9987, 0.9477, 0.7115], ["O", 0.6751, 0.0066, 0.8712], ["O", 0.028, 0.5051, 0.9635], ["O", 0.474, 0.9987, 0.6423], ["Si", 0.4037, 0.5024, 0.9299], ["O", 0.0206, 0.5055, 0.6428], ["O", 0.3852, 0.7214, 0.7994], ["O", 0.1726, 0.3124, 0.9638], ["O", 0.6751, 0.8446, 0.8178], ["Ta", 0.5453, 0.0339, 0.7256], ["Si", 0.9007, 0.6132, 0.7385], ["O", 0.6777, 0.0032, 0.6989], ["O", 0.7513, 0.6837, 0.8539], ["Ta", 0.9501, 0.4242, 0.841], ["O", 0.3919, 0.9517, 0.6989], ["O", 0.4793, 0.1103, 0.8832], ["O", 0.8146, 0.1465, 0.642], ["O", 0.4754, 0.5043, 0.9627], ["O", 0.5801, 0.41, 0.8739], ["O", 0.7528, 0.5115, 0.7558], ["Ta", 0.0586, 0.4529, 0.7249], ["O", 0.4312, 0.8822, 0.9042], ["O", 0.9065, 0.3403, 0.7532], ["O", 0.6698, 0.831, 0.6437], ["Ta", 0.6598, 0.6417, 0.6708], ["O", 0.82, 0.1677, 0.9655], ["O", 0.5117, 0.5245, 0.6428], ["O", 0.2581, 0.1565, 0.7839], ["O", 0.8311, 0.3034, 0.8091], ["Si", 0.1695, 0.5107, 0.656], ["O", 0.2377, 0.074, 0.9002], ["O", 0.6725, 0.3077, 0.9634], ["O", 0.1727, 0.8338, 0.6418], ["Si", 0.6752, 0.1625, 0.9526], ["O", 0.6735, 0.8229, 0.9632], ["Si", 0.7434, 0.5556, 0.8749], ["O", 0.9678, 0.002, 0.6429], ["O", 0.1634, 0.9777, 0.6922], ["O", 0.4847, 0.6015, 0.8406], ["O", 0.8241, 0.6832, 0.9627], ["O", 0.6943, 0.3353, 0.6436], ["Ta", 0.2082, 0.7028, 0.7823], ["O", 0.8103, 0.8304, 0.6891], ["O", 0.9704, 0.0988, 0.6958], ["O", 0.3099, 0.6512, 0.6415], ["Ta", 0.1334, 0.2206, 0.77], ["O", 0.466, 0.1049, 0.7538], ["O", 0.682, 0.5015, 0.6897], ["Ta", 0.4069, 0.1144, 0.7948], ["O", 0.6323, 0.229, 0.7053], ["O", 0.3533, 0.3406, 0.9159], ["Si", 0.5729, 0.032, 0.8932], ["O", 0.1393, 0.3294, 0.7366], ["O", 0.2309, 0.3914, 0.7985], ["Ta", 0.1867, 0.644, 0.9418], ["O", 0.5235, 0.649, 0.7017], ["O", 0.9133, 0.271, 0.865], ["O", 0.2748, 0.3139, 0.8585], ["O", 0.2374, 0.8672, 0.8541], ["O", 0.27, 0.5343, 0.9238], ["O", 0.0528, 0.6244, 0.7506], ["Ta", 0.4675, 0.648, 0.7405], ["O", 0.8529, 0.5054, 0.8601], ["O", 0.926, 0.7703, 0.7337], ["O", 0.0705, 0.5829, 0.8089]]}, "definitions": "The barrier for holes is the channel's valence edge less the insulator's, and that for electrons is the insulator's conduction edge less the channel's. By our own rule, the glass's valence edge passes over one filled level for every 20 anions, which in oxides usually puts it 0.2 to 0.7 eV under the highest, and with nitrogen can put it further. Its conduction edge passes over up to as many empty levels that are spread over fewer than ten atoms.", "run_times": ["r²SCAN and HSE06 on the channel's crystal (8 atoms): 8 s on 16 vCPUs (Intel Xeon).", "melt, quench and vibrations of the glass with PET-MAD, 6 runs (104 atoms): 1,249 to 1,874 s each on 4 vCPUs (AMD EPYC, Intel Xeon).", "r²SCAN relaxation of the glass in the DFT code, 6 runs (104 atoms): 142 to 403 s each on 16 vCPUs (AMD EPYC, Intel Xeon).", "levels of the glass in the DFT code, once with HSE06 and twice with dielectric-dependent PBE0, 6 runs (104 atoms): 232 to 567 s each on 16 vCPUs (AMD EPYC, Intel Xeon).", "melt and quench of the insulator on the channel with PET-MAD, 10 runs (277 atoms): 1,370 to 3,305 s each on 16 vCPUs (AMD EPYC).", "r²SCAN relaxation of the stack in the DFT code, 10 runs (373 atoms): 238 to 424 s each on 16 vCPUs (AMD EPYC, Intel Xeon)."]}